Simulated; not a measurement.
{"formula": "MoMnCo6", "space_group": "Pmm2", "property": "relaxed structure and formation energy", "method": {"name": "r²SCAN", "program": "dft", "known_error": "On magnetic metals in our tests, it missed measured formation enthalpies by 0.08 eV per atom and volumes by 2% on average. Its competing phases and elements may have used any of our builds. Put on one zero, their energies agreed within 0.13 meV per atom in nine of ten, but about one magnetic run in fifty ended in another state."}, "notes": ["A learned potential took the relaxation's first steps, and DFT finished it. No distortion of lower symmetry was looked for, except any that an order of spins or orbitals brings, so the crystal may be unstable against one.", "The hull is built from a list of measured and predicted phases of these elements, in the same method. Most of those were relaxed by a learned potential and then loosely by DFT, which in a few left the potential's cell as it was.", "In our tests the cohesive energies of 22 transition metals missed by 0.4 eV per atom on average, and a compound carries its elements' errors in proportion.", "The states at the Fermi level are averaged over about 0.1 eV.", "A label such as Co1 counts that element's sites, in the structure's order.", "The formation energy is relative to bcc Mo, antiferromagnetic δ-Mn (lower in r²SCAN than its usual form) and ferromagnetic fcc Co (lower in r²SCAN than its usual form).", "Our list of phases has no other structure of this formula, so none was compared.", "r²SCAN puts the magnetic metals Cr, Fe and Co too low in energy beside many of their compounds, so one that has been made can seem unstable, most of all where that element is among its competing phases. In our tests, the formation energies of CoSb, Co₂P, Zr₂Co, HfCo₂, FeGe, FeSi and Cr₃Si lay about 0.1 to 0.2 eV per atom above measured ones, but those of Pt's alloys with Cr or Fe (CrPt₃, FePt, FePt₃ and Fe₃Pt) lay about as far below.", "r²SCAN can give a metal moments that are too large, or that the real one lacks, and can choose the wrong order."], "caution": "Some of these results are doubtful; see the notes after them.", "structure": {"cell": {"a": 4.106, "b": 5.024, "c": 4.477}, "sites": [["Mo", "1a", 0, 0, 0], ["Mn", "1d", 0.5, 0.5, 0.2787], ["Co", "1b", 0, 0.5, 0.9731], ["Co", "1c", 0.5, 0, 0.3362], ["Co", "2g", 0, 0.2557, 0.4965], ["Co", "2h", 0.5, 0.2485, 0.7938]], "relaxed_in": "r²SCAN", "before_relaxation": {"source": "a calculated one from the Alexandria database", "space_group": "Pmm2", "cell": {"a": 4.043, "b": 5.061, "c": 4.397}, "sites": [["Mo", "1a", 0, 0, 0], ["Mn", "1d", 0.5, 0.5, 0.3241], ["Co", "1b", 0, 0.5, 0.9982], ["Co", "1c", 0.5, 0, 0.3513], ["Co", "2g", 0, 0.2576, 0.4978], ["Co", "2h", 0.5, 0.2582, 0.8256]]}}, "values": {"formation_energy_eV_per_atom": 0.129, "energy_above_hull_meV_per_atom": 185, "cohesive_energy_eV_per_atom": 4.52, "band_gap_eV": 0.0, "states_at_fermi_level_per_eV_per_atom": 0.83, "unenhanced_sommerfeld_coefficient_mJ_per_K2_per_mol_of_atoms": 1.95, "density_g_per_cm3": 9.07, "volume_Å3_per_atom": 11.55, "magnetic_order": "antiferromagnetic", "kind_of_order_is_decided_in_this_method": true, "net_moment_μB_per_formula_unit": 0.0, "dimensions_of_bonding": 3, "is_polar": true, "nearest_neighbours_Å": {"Co–Co": 2.4, "Mn–Co": 2.47, "Mo–Co": 2.51}, "neighbours": {"Mo": "12 Co at 2.51 to 2.59 Å [anticuboctahedron]", "Mn": "12 Co at 2.47 to 2.63 Å [anticuboctahedron]", "Co1": "8 Co (2 at 2.46, 4 at 2.54 and 2 at 2.65 Å), 2 Mn at 2.47 Å and 2 Mo at 2.51 Å [anticuboctahedron]", "Co2": "8 Co (2 at 2.40, 4 at 2.53 and 2 at 2.73 Å), 2 Mn at 2.53 Å and 2 Mo at 2.55 Å [anticuboctahedron]", "Co3": "8 Co at 2.45 to 2.65 Å, 2 Mo at 2.57 and 2.59 Å and 2 Mn at 2.58 Å [anticuboctahedron]", "Co4": "8 Co at 2.40 to 2.73 Å, 2 Mn at 2.51 and 2.63 Å and 2 Mo at 2.57 Å [anticuboctahedron]"}, "shortest_distances_of_other_pairs_Å": {"Mo–Mn": 3.48}, "lowest_mixture_of_other_formulas": [{"formula": "Co", "share_of_atoms": 0.5}, {"formula": "MnCo2", "space_group": "Cmmm", "share_of_atoms": 0.375, "formation_energy_eV_per_atom": -0.151, "structure_is_from": "our own calculations"}, {"formula": "Mo", "share_of_atoms": 0.125}], "energy_above_that_mixture_meV_per_atom": 185}, "notes_on_the_results": {"notes": ["Against the structure on which the magnetic orders were first compared, the lowest one's relaxation strains the crystal by up to 2.5% and shifts atoms by up to 0.10 Å."]}, "run_times": {"relaxation_and_ground_state": ["The learned potential PET-OMat, first guess at the structure, which DFT may not use (8 atoms): 9 s on 4 vCPUs (AMD EPYC).", "r²SCAN single point, 2 runs (8 atoms, spin-polarised): 47 s (120 k-points) and 2.2 min (490 k-points, light settings) on 4 vCPUs (AMD EPYC).", "r²SCAN relaxation, 5 runs (spin-polarised): from 25 s (8 atoms, 420 k-points, 7 steps) to 58 s (8 atoms, 420 k-points, 10 steps) on 16 vCPUs (AMD EPYC), summing to 3.6 min.", "r²SCAN single point, 19 runs (8 atoms, spin-polarised, light settings): from 30 s to 76 s (both of those: 490 k-points) on 4 vCPUs (AMD EPYC), summing to 13 min.", "r²SCAN single point, 28 runs (spin-polarised): from 12 s to 71 s (both of those: 16 atoms, 252 k-points, light settings) on 16 vCPUs, summing to 12 min.", "r²SCAN single point with band energies (16 atoms, 480 k-points, bands at 240 k-points, spin-polarised): 80 s on 16 vCPUs (AMD EPYC).", "Together these used 5.6 vCPU-hours."]}}